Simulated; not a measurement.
{"formula": "Na3SmDy2S6", "space_group": "C2/m", "property": "refractive index and optical absorption", "method": {"name": "r²SCAN by independent particles, moved to HSE06's gap, without excitons, local fields, phonons or spin–orbit coupling", "program": "our DFT code", "known_error": "We have no test with 4f electrons held in the core, and in our tests on 54 other crystals with direct gaps over 1.2 eV, it missed the refractive index measured below the gap by 3% on average."}, "notes": ["The 4f electrons of Sm and Dy are held in the core, so every transition from or to them is missing, and the real crystal can absorb light below these onsets.", "The onsets share the error of HSE06's gap. In our tests on six semiconductors with 4f electrons in the core, HSE06's gap was narrower than the measured one, mostly an edge of absorption, by 0.35 eV on average and by up to 0.6.", "Coordinates of k are in the reciprocal axes of the conventional cell.", "The remaining notes are on the crystal's structure and ground state.", "Sm and Dy are calculated as trivalent, with their 4f electrons held in the core, so those moments and levels are left out. Their PAW files are pslibrary's, regenerated with an added f projector that was set by agreement with VASP.", "Sm's empty 4f level may really lie below the conduction band, and narrow the gap.", "The gap in r²SCAN is usually too narrow, unless a real 4f level lies inside it."], "values": {"refractive_index_at_long_wavelengths": 2.22, "electronic_permittivity": 4.93, "refractive_index_at_589_nm": 2.33, "refractive_index_at_589_nm_by_polarisation": {"perpendicular to the ab plane": 2.23, "along a": 2.38, "along b": 2.38}, "birefringence_at_long_wavelengths": 0.118, "birefringence_at_589_nm": 0.146, "abbe_number": 15, "onset_of_direct_absorption_at_1_per_μm_eV": 3.92, "onset_above_band_gap_eV": 0.76, "onset_of_direct_absorption_at_10_per_μm_eV": 3.98, "direct_absorption_at_589_nm_per_μm": 0, "efficiency_of_an_ideal_solar_cell_0.5_μm_thick_by_direct_absorption_percent": 0.1}, "structure": {"cell": {"a": 6.929, "b": 12.003, "c": 7.015, "beta": 109.23}, "sites": [["Na", "2a", 0, 0, 0], ["Na", "4g", 0, 0.3336, 0], ["Sm", "2d", 0, 0.5, 0.5], ["Dy", "4h", 0, 0.1668, 0.5], ["S", "4i", 0.2378, 0, 0.73], ["S", "8j", 0.2459, 0.3306, 0.7295]], "relaxed_in": "r²SCAN", "starting_structure": "a calculated one from the Alexandria database"}, "ground_state": {"method": "r²SCAN", "program": "our DFT code", "energy_above_hull_meV_per_atom": 1, "magnetic_order_without_4f_moments": "none"}, "notes_on_the_results": {"notes": ["Every transition is moved up by 0.56 eV, which makes the least direct gap 3.52 eV, as in HSE06. The band gap in HSE06 is 3.16 eV, and without phonons nothing is absorbed between the two.", "The transition across r²SCAN's least direct gap, at a point near k = (0, 0.85, 0), is forbidden or nearly so: its Kane energy 2|p|²/m is under 0.01 eV. The first transition at that point whose mean Kane energy is 1 eV or more lies 0.50 eV higher.", "Direct absorption that is under 1 per μm, but can still matter in a thick piece, begins at the least direct gap of 3.52 eV.", "The polarisations' onsets lie close together: their spread, from where one reaches 1 per μm to where all do, is 0.02 eV.", "Up to 11 eV, the mean ε₂, smoothed by 0.1 eV, has peaks of 8.7 at 4.6 eV and 9.6 at 7.2 eV.", "Sunlight (AM1.5G) offers 1.2 mA/cm² above the band gap of 3.16 eV, of which a film 500 nm thick on a mirror, with no reflection at its front, absorbs 0.0 by direct transitions. With only the radiative loss of a perfect absorber with that gap, a film's efficiency would be 0.1%. With so indirect a gap a real film also absorbs with a phonon's help, as silicon does, and could be far more efficient."]}, "run_times": {"this_property": ["Our DFT code, HSE06 single point with band energies (12 atoms, 36 k-points, bands at 4 k-points): 92 s on 16 vCPUs (Intel Xeon).", "Our DFT code, r²SCAN single point with independent-particle optics (12 atoms, 4×4×4 k-mesh, 115 bands, k·p interpolation between the k-points): 3.5 min on 4 vCPUs (Intel Xeon).", "Our DFT code, r²SCAN single point with independent-particle optics (12 atoms, 4×4×4 k-mesh, 1 k-point for the optics, 39 empty bands): 56 s on 4 vCPUs (Intel Xeon).", "Together these used 42 vCPU-minutes."]}}